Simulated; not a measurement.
{"formula": "La6ZrO12", "space_group": "R-3", "property": "magnetic ground state among collinear orders", "method": {"name": "r²SCAN", "program": "dft", "known_error": "On oxides and halides that come out as metals without a U in our tests, it told rightly whether a magnet has a net moment or is an antiferromagnet in 25 of 44, and gave moments to 32 of 38 that have no magnetic order. Its competing phases and elements may have used one too. Put on one zero, their energies agreed within 0.13 meV per atom in nine of ten, but about one magnetic run in fifty ended in another state."}, "notes": ["The moments are spins alone, and a site's is that within a sphere whose radius is about 0.4 of its atom's shortest bond.", "A label such as O1 counts that element's sites, in the structure's order.", "Without a U, r²SCAN can turn an insulating oxide or halide with moments into a metal.", "r²SCAN can give a metal moments that are too large, or that the real one lacks, and can choose the wrong order."], "caution": "Some of these results are doubtful; see the notes after them.", "structure": {"cell": {"a": 10.429, "c": 9.902}, "sites": [["La", "18f", 0.0572, 0.2635, 0.6571], ["Zr", "3a", 0, 0, 0], ["O", "18f", 0.0432, 0.2278, 0.4023], ["O", "18f", 0.0408, 0.1953, 0.8943]], "relaxed_in": "r²SCAN", "starting_structure": "a calculated one from the Alexandria database"}, "values": {"magnetic_order": "ferromagnetic", "kind_of_order_is_decided_in_this_method": true, "net_moment_μB_per_formula_unit": 2.0, "magnetisation_T": 0.075, "site_moments_μB": {"O1": 0.3, "O2": 0.04}, "spin_polarisation_at_fermi_level_percent": -99, "whole_band_gap_of_the_insulating_spin_eV": 4.78, "list_of_orders": [{"order": "parallel spins", "energy_meV_per_magnetic_atom": 0}, {"order": "spins opposed in none of the O1–O1 pairs at 2.77 Å and all at 2.92 Å", "energy_meV_per_magnetic_atom": 14.9}, {"order": "spins opposed in all of the O1–O1 pairs at 2.77 Å and none at 2.92 Å (0.2 μB on only 2/3 of the O)", "energy_meV_per_magnetic_atom": 37}, {"order": "no moments", "energy_meV_per_magnetic_atom": 48}]}, "ground_state": {"method": "r²SCAN", "program": "dft", "energy_above_hull_meV_per_atom": 92}, "notes_on_the_results": {"notes": ["By their coarse meshes of k-points, the list's energies can be several meV off.", "The polarisation is averaged over about 0.1 eV, and is negative since it favours the minority spin.", "This is the lowest state found from eight collinear starts. The list's distances and energies, per magnetic atom, are from rougher runs with fewer k-points, on the structure relaxed from parallel spins. With the two compared states relaxed and with the full k-points, the best other state lies 12.8 meV per magnetic atom higher. The atoms that count as magnetic here are half of the O.", "The ground state's Fermi level lies about 0.2 eV below a gap of about 4.4 eV, with 2 holes between them for every 19 atoms. It is a half-metal, with its gap in the majority spin."]}}